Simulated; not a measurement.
{"formula": "Ca2CoGa4Ge2", "space_group": "I4/mmm", "property": "electric field gradients and quadrupole couplings", "method": {"name": "r²SCAN", "program": "dft", "known_error": "In our tests on 74 crystals, 83 quadrupole couplings of various elements lay typically 10% from the measured ones, and within 25% four times in five, though small ones can be far off."}, "notes": ["The gradients are for atoms at rest. Vzz is the tensor's principal value of largest size. A coupling is the size of eQVzz/h, for the isotope's tabulated quadrupole moment Q (Stone, IAEA, INDC(NDS)-0833, 2021).", "The remaining notes are on the crystal's structure and ground state.", "r²SCAN puts the magnetic metals Cr, Fe and Co too low in energy beside many of their compounds, so one that has been made can seem unstable, most of all where that element is among its competing phases."], "caution": "Some of these results are doubtful; see the notes after them.", "structure": {"cell": {"a": 4.152, "c": 19.78}, "sites": [["Ca", "4e", 0, 0, 0.1833], ["Co", "2a", 0, 0, 0], ["Ga", "8g", 0, 0.5, 0.0655], ["Ge", "4e", 0, 0, 0.3444]], "relaxed_in": "r²SCAN", "starting_structure": "a calculated one, made by putting other elements into a structure from the Materials Project or the Crystallography Open Database and relaxing it with the learned potential PET-OMat"}, "values": {"sites": {"Ca": {"Vzz_1e21_V_per_m2": 0.82, "asymmetry": 0.0, "isotope": "43Ca", "quadrupole_coupling_size_MHz": 0.813, "highest_NQR_line_MHz": 0.174}, "Co": {"Vzz_1e21_V_per_m2": -0.6, "asymmetry": 0.0, "isotope": "59Co", "quadrupole_coupling_size_MHz": 6.12, "highest_NQR_line_MHz": 1.31}, "Ga": {"Vzz_1e21_V_per_m2": 9.19, "asymmetry": 0.64, "Vzz_axis": "at right angles to c", "isotope": "69Ga", "quadrupole_coupling_size_MHz": 38.0, "highest_NQR_line_MHz": 20.3}, "Ge": {"Vzz_1e21_V_per_m2": null}}}, "ground_state": {"method": "r²SCAN", "program": "dft", "energy_above_hull_meV_per_atom": 36, "magnetic_order": "none"}, "notes_on_the_results": {"notes": ["In 10²¹ V/m², Vzz comes out as +0.19 (asymmetry 0.00) at Ge. That isn't given as a value, since it changes much with the k-points.", "By Löwdin's projections, Ga's p orbital along the axis of Vzz holds 0.55 electrons, and the two across it 0.76 each on average. These counts move charge from anions to cations, so they compare only between sites with like neighbours, and to about 0.03 electron. In our tests such counts followed large changes of a gradient, but not always those of about 10%.", "At Ca and Co, a coarser mesh of k-points may change the gradient by up to a quarter, or by 0.04 × 10²¹ V/m² where it is small."]}, "run_times": {"this_property": ["r²SCAN single point with electric field gradients (9 atoms, 2,352 k-points): 15 s on 16 vCPUs (AMD EPYC).", "r²SCAN single point with electric field gradients (9 atoms, 1,125 k-points): 26 s on 4 vCPUs (AMD EPYC).", "r²SCAN single point (9 atoms, 576 k-points): 25 s on 4 vCPUs (AMD EPYC).", "Together these used 7.4 vCPU-minutes."]}}